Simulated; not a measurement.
{"formula": "Sr4Ca5", "space_group": "I4/mmm", "property": "orbital make-up of the electronic states", "method": {"name": "r²SCAN, with Löwdin's projections of the states", "program": "our DFT code", "known_error": "In our tests on 61 crystals, our DFT code and VASP agreed within 0.05 eV on a centre and 1 point on a share nine times in ten, but another choice of orbitals often changes a share by 10 to 60% of itself, and typically moves a centre by 0.1 eV, or by 0.3 for an early metal's d and 0.7 for a metal's p."}, "notes": ["Our DFT code projects the states on free atoms' orbitals, made orthogonal by Löwdin's method, and our own script averages over energy, so counts and shares are approximate."], "caution": "Some of these results are doubtful; see the notes after them.", "values": {"shares_at_the_fermi_level_percent": null}, "structure": {"cell": {"a": 12.277, "c": 5.836}, "sites": [["Sr", "8i", 0.3252, 0, 0], ["Ca", "2a", 0, 0, 0], ["Ca", "8h", 0.3367, 0.3367, 0]], "relaxed_in": "r²SCAN", "starting_structure": "a calculated one from the Alexandria database"}, "ground_state": {"method": "r²SCAN", "program": "our DFT code", "energy_above_hull_meV_per_atom": 26, "magnetic_order": "ferromagnetic", "kind_of_order_is_decided_in_this_method": false}, "notes_on_the_results": {"notes": ["This analysis names no shell of its elements.", "A run for this analysis departs from the ground state's: a moment differs by 0.26 μB. So one of the two isn't converged, or they are in different states. For that reason its figures, which follow, don't count as the crystal's values. States at the Fermi level, per eV and per atom of each element: Sr 4d 0.957 and Ca 3d 0.618. So the states there are 40% Sr 4d, 32% Ca 3d and 28% in other orbitals. The d shells of Sr and Ca are wide enough to take in part of their neighbours' states, so their shares can be too high. All the states, of both spins, per eV and atom: 1.071 at the Fermi level. Below it they average 1.079 over 0.3 eV and 0.818 over 1.5 eV, and above it 1.102 and 1.719. Within 1.5 eV of the Fermi level, and averaged over about 0.1 eV, that density is highest (2.25) at +1.05 eV. It is lowest (0.57) at the lower end of that range.", "The remaining notes are on the crystal's structure and ground state.", "The magnetic order is undecided, since the lowest states are too close to rank with confidence. DFT often gives a metal weak moments that the real one lacks, so this one's may not be real."]}, "run_times": {"this_property": ["Our DFT code, r²SCAN single point with density of states, 2 runs (9 atoms, 13×13×13 k-mesh for the density of states, spin-polarised): 1.7 min (7×7×7 k-mesh) and 2.9 min (10×10×10 k-mesh) on 16 vCPUs (AMD EPYC)."]}}